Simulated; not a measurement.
{"formula": "NiIrAs6", "space_group": "C2/m", "property": "band gap", "method": {"name": "HSE06, without phonons or spin–orbit coupling, but for the values that name the coupling", "program": "dft", "known_error": "In our tests HSE06 closed several narrow gaps, of up to 0.3 eV, and an optical one of 0.75 eV. A zero can also be false where the real crystal has a lower symmetry."}, "structure": {"cell": {"a": 11.935, "b": 8.438, "c": 8.43, "beta": 134.98}, "sites": [["Ni", "4e", 0.25, 0.25, 0], ["Ir", "4f", 0.25, 0.25, 0.5], ["As", "4i", 0.1495, 0, 0.2924], ["As", "4i", 0.1546, 0, 0.0035], ["As", "8j", 0.0046, 0.353, 0.852], ["As", "8j", 0.1473, 0.1531, 0.6521]], "relaxed_in": "r²SCAN", "starting_structure": "a calculated one from the Alexandria database"}, "values": {"band_gap_eV": 0.0, "band_gap_with_spin_orbit_eV": 0.0}, "ground_state": {"method": "r²SCAN", "program": "dft", "energy_above_hull_meV_per_atom": 40, "band_gap_eV": 0.0, "band_gap_with_spin_orbit_eV": 0.0, "magnetic_order": "none"}, "notes_on_the_results": {"notes": ["When HSE06 is made self-consistent with spin–orbit coupling, there is still no gap."]}, "run_times": {"this_property": ["HSE06 single point with band energies (16 atoms, 60 k-points, bands at 11 k-points): 99 s on 16 vCPUs (Intel Xeon).", "r²SCAN+SOC single point with band energies (16 atoms, 100 k-points, with a search for the band edges over many further k-points): 91 s on 16 vCPUs (Intel Xeon).", "HSE06+SOC single point with band energies (16 atoms, 60 k-points, bands at 3 k-points): 21 min on 16 vCPUs (Intel Xeon).", "Together these used 6.4 vCPU-hours."]}}